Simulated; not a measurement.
{"formula": "La2Pt9Ga", "space_group": "Cmmm", "property": "optical response and colour of a metal", "method": {"name": "r²SCAN", "program": "dft", "known_error": "In our tests on 21 metals, its reflectance near 633 nm missed the measured one by 4 percentage points in the median, but by 19 to 28 in copper, TiN and AuAl₂, and in an earlier test by 38 in VN."}, "notes": ["The spectrum is that of independent particles, without local fields or spin–orbit coupling. The free electrons' damping isn't calculated, but taken as 0.1 eV. The transitions between bands are smeared by 0.1 eV, and their lifetimes, which would smooth peaks and dips, are left out.", "A reflectance is a flat surface's at normal incidence, and the colour is that of its mirror reflection in daylight. They and ε are means over polarisations. The film is free-standing and has that mean ε, and the sunlight is AM1.5G. The sphere is far smaller than the wavelength, and a value for a range is a mean over photon energy.", "r²SCAN misplaces the f levels of La, so the transitions from or to them are unreliable.", "The lowest plasmon is taken as the first energy at which ε₁ rises through zero with an ε₂ under 2, or under 5 if that zero is sharp. The strongest peak of energy loss can lie far higher. Over 8 eV ε₁ often grazes zero, so the plasmon can be many eV wide, and another zero could have counted. Its energy hasn't been tested against measurement."], "values": {"unscreened_plasma_energy_of_free_electrons_eV": 3.59, "least_unscreened_plasma_energy_over_polarisations_eV": 3.33, "polarisation_of_plasmon_and_onset": "along c", "lowest_plasmon_eV": 12.03, "interband_onset_eV": null, "reflectance_percent": {"450 nm": 57, "550 nm": 62, "633 nm": 64, "650 nm": 64}, "permittivity_at_633_nm": {"ε1": -5.8, "ε2": 28}, "interband_ε2": {"0.5 eV": 72, "0.75 eV": 53, "1 eV": 43, "1.25 eV": 42, "1.5 eV": 34, "2 eV": 26, "3 eV": 14, "5 eV": 7.2}, "plasmonic_quality_−ε1/ε2_at_633_nm": 0.21, "colour_CIELAB": {"L*": 83, "a*": 0, "b*": 5, "C*": 5}, "sunlight_absorbed_by_an_opaque_piece_percent": 37, "daylight_through_a_10_nm_film_percent": 19, "width_of_hyperbolic_range_eV": 0.0, "absorption_of_a_small_sphere_in_water_um2_per_um3": {"400 to 700 nm": 14, "700 to 1350 nm": 3.8}, "mean_interband_ε2_from_800_to_2500_nm": 47}, "structure": {"cell": {"a": 5.508, "b": 9.167, "c": 8.827}, "sites": [["La", "4k", 0, 0, 0.2368], ["Pt", "2b", 0.5, 0, 0], ["Pt", "4e", 0.25, 0.25, 0], ["Pt", "4f", 0.25, 0.25, 0.5], ["Pt", "8n", 0, 0.3361, 0.2542], ["Ga", "2c", 0.5, 0, 0.5]], "relaxed_in": "r²SCAN", "starting_structure": "a guess, made by putting other elements into another crystal's structure, and relaxing or resizing it with learned potentials"}, "ground_state": {"method": "r²SCAN", "program": "dft", "energy_above_hull_meV_per_atom": 0, "magnetic_order": "none"}, "notes_on_the_results": {"notes": ["The free electrons' plasma energy is 3.59 eV (3.6 along a, 3.3 along b and 3.8 along c). The plasmon is given for light polarised along c, where the crystal conducts best. That polarisation's ε₁ first rises through zero at 6.42 eV, but with an ε₂ of 4.1 that is too damped to count as a plasmon. With such a loss a zero counts only if its width is under a fifth of its energy, and this one's width is 5.13 eV. The lowest zero that is sharp, or has little loss, is the plasmon at 12.03 eV.", "For light polarised along c, the ε₂ of the transitions between bands is already over 1 at 0.3 eV, the lowest energy that is looked at, so no onset is given. A clear window, in which it stays under 1 just above the plasmon, is looked for only where the plasmon lies under 5 eV.", "At 633 nm, by axis, ε is −1.5 + 29i along a, 1.5 + 30i along b and −17 + 24i along c. Depending on the polarisation, it reflects 60% along a, 59% along b and 72% along c, a contrast of 13 points.", "The absorption of a small sphere of it in water has no strong, clear peak between 0.5 and 5 eV, but rises to 70 μm² per μm³ by 5 eV. The sphere's plasmon needs ε₁ near −3.5 and a small ε₂.", "From 6.43 eV to 8 eV, the highest that is looked at, ε₁ is negative for one polarisation and positive for another, and that is the widest of several such stretches. But to count as hyperbolic it has to be larger in size than ε₂ in both, and no such range is 0.05 eV wide. Within that stretch it comes nearest at 6.87 eV, where ε is −0.01 + 4.9i along a, −0.98 + 5.9i along b and 0.72 + 4.5i along c."]}, "run_times": {"this_property": ["r²SCAN single point with independent-particle optics (12 atoms, 288 k-points, 144-point k-mesh for the optics, 234 bands, k·p interpolation between the k-points): 4.0 min on 4 vCPUs (AMD EPYC)."]}}